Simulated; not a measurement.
{"formula": "SmFeGe2O7", "space_group": "P2_1/c", "property": "orbital make-up of the electronic states", "method": {"name": "r²SCAN+U (U = 2.5 eV on Fe), with Löwdin's projections of the states", "program": "our DFT code", "known_error": "In our tests on eleven compounds of Cr to Ni, VASP's U, which acts on other orbitals than our DFT code's, gave the d states 1 to 9 points more of the valence edge, in one made the lowest empty state another band's, and moved the d states' centre up by up to 0.4 eV and the anion's p down by up to 0.6 in the five where those were compared, while another choice of orbitals often changes a share by 10 to 60% of itself."}, "notes": ["Our DFT code projects the states on free atoms' orbitals, made orthogonal by Löwdin's method, and our own script averages over energy, so counts and shares are approximate.", "A shell's centre is the mean energy of the middle 80% of its filled states, over all its element's atoms, and its marks are the means around their 10% and 90% points. Its count includes its share of the bonds, so a formally empty shell has one too.", "What a shell has below the lowest energy that is counted, as in the 2s bands of N, O and F, is left out, so its count can be short.", "Energies are from the valence-band top, and states are counted down to −12 eV, or −17 for Ge 4s. A shell may have gaps between its marks, so its centre is a mean and needn't be a level. Weight in a distant band can pull a mark far out, and the centre too.", "The U lowers the filled states of the shell that it acts on and raises the empty ones, so these figures depend on its size.", "The shares of the highest filled and the lowest empty state are means over any states that are degenerate with them. Those within 0.3 eV can differ, since a flatter band nearby can outweigh that state.", "The rest of the states lies in shells that aren't named, such as most elements' outer s, or in no orbital, as between the atoms. Most metals' empty p shells aren't projected on, so their neighbours' counts and shares take in part of that weight.", "The d shell of Sm is wide enough to take in part of the neighbours' states, so its weight in the filled states can be too high.", "The remaining notes are on the crystal's structure and ground state.", "Sm is calculated as trivalent, with its 4f electrons held in the core, so their moment and levels are left out. Its PAW file is pslibrary's, regenerated with an added f projector that was set by agreement with VASP.", "Sm's empty 4f level may really lie below the conduction band, and narrow the gap.", "In our tests on oxides, the gap in r²SCAN with a U missed measured ones by 0.5 eV on average, and was about as often too wide as too narrow.", "r²SCAN+U can choose the wrong magnetic order, or give one to a crystal that really has none."], "structure": {"cell": {"a": 7.189, "b": 6.614, "c": 12.918, "beta": 117.28}, "sites": [["Sm", "4e", 0.2384, 0.1463, 0.4754], ["Fe", "4e", 0.2095, 0.1015, 0.7315], ["Ge", "4e", 0.2187, 0.6573, 0.4628], ["Ge", "4e", 0.2969, 0.5889, 0.723], ["O", "4e", 0.0111, 0.6652, 0.9261], ["O", "4e", 0.1499, 0.8113, 0.6866], ["O", "4e", 0.2105, 0.0484, 0.877], ["O", "4e", 0.2146, 0.1078, 0.2817], ["O", "4e", 0.2566, -0.0008, 0.0824], ["O", "4e", 0.4121, 0.6726, 0.9842], ["O", "4e", 0.4329, 0.1249, 0.6915]], "relaxed_in": "r²SCAN+U (U = 2.5 eV on Fe)", "starting_structure": "a calculated one from the Materials Project"}, "values": {"filled_shells": {"Sm 5d": {"electrons_per_atom": 1.1, "centre_eV": -2.89, "lower_mark_eV": -5.4, "upper_mark_eV": -1.2}, "Fe 3d": {"electrons_per_atom": 5.6, "centre_eV": -5.46, "lower_mark_eV": -7.0, "upper_mark_eV": -1.7}, "Ge 4s": {"electrons_per_atom": 0.5, "centre_eV": -7.23, "lower_mark_eV": -8.2, "upper_mark_eV": -4.6}, "Ge 4p": {"electrons_per_atom": 1.0, "centre_eV": -4.1, "lower_mark_eV": -6.0, "upper_mark_eV": -2.2}, "O 2p": {"electrons_per_atom": 5.0, "centre_eV": -2.47, "lower_mark_eV": -5.7, "upper_mark_eV": -0.6}}, "shares_within_0.3_eV_of_the_valence_band_top_percent": {"O 2p": 81, "Fe 3d": 13, "Sm 5d": 1, "Ge 4p": 1, "the rest": 3}, "shares_within_0.3_eV_of_the_conduction_band_bottom_percent": {"Fe 3d": 87, "O 2p": 9, "Ge 4s": 1, "Ge 4p": 1, "the rest": 2}, "shares_of_the_highest_filled_state_percent": {"O 2p": 80, "Fe 3d": 15, "Sm 5d": 1, "Ge 4p": 1, "the rest": 3}, "shares_of_the_lowest_empty_state_percent": {"Fe 3d": 90, "O 2p": 7, "Ge 4s": 1, "Ge 4p": 1, "the rest": 1}}, "ground_state": {"method": "r²SCAN+U", "program": "our DFT code", "energy_above_hull_meV_per_atom": 3, "magnetic_order_without_4f_moments": "antiferromagnetic"}, "run_times": {"this_property": ["Our DFT code, r²SCAN+U single point with density of states (88 atoms, 3×3×3 k-mesh, 180-point k-mesh for the density of states, spin-polarised): 34 min on 16 vCPUs (AMD EPYC)."]}}